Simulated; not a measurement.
{"formula": "AgGa5S8", "space_group": "P-42m", "property": "Raman spectrum", "method": {"name": "harmonic modes at Γ, from force constants, Born charges and Raman tensors by perturbation theory in r²SCAN, with Placzek's formula for a powder's areas at 532 nm and 300 K, off resonance", "program": "The DFT code, with our own scripts for the modes, their symmetries and their areas", "known_error": "In our tests on 40 insulators, half of 110 measured Raman lines were met within 1.4%, and nine in ten within 7%; the line of largest area was the one that is measured strongest in 8 of 10 crystals (whose spectra we took from memory), and no efficiency was set against a measured one."}, "notes": ["Strongest means of largest area. Widths aren't calculated, and a narrow line may stand taller.", "Only a few kinds of bond are examined in naming a mode's motion, so it may also stretch others.", "Polar modes are given at their transverse frequencies, with only the Raman area that is scattered within about 15 cm⁻¹ of those. Their longitudinal and oblique waves scatter at other frequencies, and are left out of the lines, the total and the shares.", "Stability away from Γ wasn't calculated.", "The remaining notes are on the crystal's structure and ground state.", "r²SCAN puts Cu's and Ag's filled d levels too high, so such a compound's gap is typically 0.6 to 1.1 eV too narrow, and can close."], "caution": "Some of these results are doubtful; see the notes after them.", "values": {"lines_allowed_by_symmetry": 25, "strongest_line_cm-1": 281, "strongest_line_percent_of_area": 23, "strongest_line_efficiency_1e-9_per_cm_per_sr": 780, "total_efficiency_1e-9_per_cm_per_sr": 3300, "lines": [{"frequency_cm-1": 47, "symmetry": "E", "area_percent_of_strongest": null, "kinetic_energy_and_motion": "Ag 66%, Ga 19%, S 16%"}, {"frequency_cm-1": 70, "symmetry": "E", "area_percent_of_strongest": 3, "kinetic_energy_and_motion": "Ga 71%, S 22%"}, {"frequency_cm-1": 84, "symmetry": "B2", "area_percent_of_strongest": 4, "kinetic_energy_and_motion": "Ag 71%, S 20%"}, {"frequency_cm-1": 101, "symmetry": "A1", "area_percent_of_strongest": 44, "kinetic_energy_and_motion": "Ga 56%, S 44%"}, {"frequency_cm-1": 108, "symmetry": "E", "area_percent_of_strongest": 1, "kinetic_energy_and_motion": "Ga 75%, S 25%"}, {"frequency_cm-1": 112, "symmetry": "B1", "area_percent_of_strongest": "<1", "kinetic_energy_and_motion": "Ga 84%, S 16%"}, {"frequency_cm-1": 136, "symmetry": "E", "area_percent_of_strongest": 16, "kinetic_energy_and_motion": "S 66%, Ga 31%"}, {"frequency_cm-1": 147, "symmetry": "E", "area_percent_of_strongest": 23, "kinetic_energy_and_motion": "Ga 63%, S 37%"}, {"frequency_cm-1": 164, "symmetry": "B2", "area_percent_of_strongest": 4, "kinetic_energy_and_motion": "Ga 67%, S 32%"}, {"frequency_cm-1": 193, "symmetry": "E", "area_percent_of_strongest": 35, "kinetic_energy_and_motion": "S 53%, Ga 38%"}, {"frequency_cm-1": 212, "symmetry": "A1", "area_percent_of_strongest": 46, "kinetic_energy_and_motion": "S 99%"}, {"frequency_cm-1": 221, "symmetry": "B2", "area_percent_of_strongest": "<1", "kinetic_energy_and_motion": "S 88%"}, {"frequency_cm-1": 274, "symmetry": "E", "area_percent_of_strongest": 16, "kinetic_energy_and_motion": "S 66%, Ga 34%; stretches Ga–S"}, {"frequency_cm-1": 278, "symmetry": "B2", "area_percent_of_strongest": 3, "kinetic_energy_and_motion": "S 82%"}, {"frequency_cm-1": 281, "symmetry": "A1", "area_percent_of_strongest": 100, "kinetic_energy_and_motion": "S 95%"}, {"frequency_cm-1": 296, "symmetry": "E", "area_percent_of_strongest": "<1", "kinetic_energy_and_motion": "S 70%, Ga 30%; stretches Ga–S"}, {"frequency_cm-1": 335, "symmetry": "B1", "area_percent_of_strongest": 7, "kinetic_energy_and_motion": "S 96%; stretches Ga–S"}, {"frequency_cm-1": 336, "symmetry": "E", "area_percent_of_strongest": 5, "kinetic_energy_and_motion": "S 63%, Ga 37%; stretches Ga–S"}, {"frequency_cm-1": 340, "symmetry": "E", "area_percent_of_strongest": 2, "kinetic_energy_and_motion": "S 73%, Ga 27%; stretches Ga–S"}, {"frequency_cm-1": 344, "symmetry": "A1", "area_percent_of_strongest": 47, "kinetic_energy_and_motion": "S 98%; stretches Ga–S"}, {"frequency_cm-1": 356, "symmetry": "B2", "area_percent_of_strongest": "<1", "kinetic_energy_and_motion": "S 61%, Ga 39%; stretches Ga–S"}, {"frequency_cm-1": 357, "symmetry": "B2", "area_percent_of_strongest": 2, "kinetic_energy_and_motion": "S 81%, Ga 19%; stretches Ga–S"}, {"frequency_cm-1": 364, "symmetry": "E", "area_percent_of_strongest": 2, "kinetic_energy_and_motion": "S 73%, Ga 27%; stretches Ga–S"}, {"frequency_cm-1": 377, "symmetry": "B1", "area_percent_of_strongest": "<1", "kinetic_energy_and_motion": "S 88%; stretches Ga–S"}, {"frequency_cm-1": 392, "symmetry": "A1", "area_percent_of_strongest": 68, "kinetic_energy_and_motion": "S 65%, Ga 35%; stretches Ga–S"}], "optical_modes_by_where_symmetry_allows_them": {"Raman": "5A1 + 3B1", "Raman and infrared": "6B2 + 11E", "neither Raman nor infrared": "3A2"}, "mean_electronic_permittivity": 5.63}, "structure": {"cell": {"a": 5.202, "c": 11.288}, "sites": [["Ag", "1a", 0, 0, 0], ["Ga", "1b", 0.5, 0.5, 0.5], ["Ga", "4m", 0, 0.5, 0.2602], ["S", "4n", 0.2391, 0.2391, 0.3892], ["S", "4n", 0.2624, 0.2624, 0.854]], "relaxed_in": "r²SCAN", "starting_structure": "a calculated one, made by putting other elements into a structure from the Materials Project or the Crystallography Open Database and relaxing it with the learned potential PET-OMat"}, "ground_state": {"method": "r²SCAN", "program": "dft", "energy_above_hull_meV_per_atom": 6, "magnetic_order": "none"}, "notes_on_the_results": {"notes": ["Its lines under 50 cm⁻¹ aren't counted among the strongest, in the shares or in the efficiencies. They lie close to the laser's own line, and their areas go nearly as the inverse square of an unsure frequency. As calculated, and in percent of the strongest line above 50 cm⁻¹, the area is 3 at 47 cm⁻¹.", "The line at 392 cm⁻¹ is 68% as strong as the strongest, so the calculation's error could make them change places.", "In the vibration at 281 cm⁻¹, with the largest move of an atom taken as 0.1 Å, the first-order changes of length include 0.00 to +0.05 Å for Ga–S (2.25 to 2.35 Å long, and changing most at 2.29) and −0.05 Å for Ag–S (2.54 Å long).", "For the three strongest lines above 50 cm⁻¹, the sites with at least 15% of the kinetic energy are: S1 (74%) and S2 (21%) in the A1 line at 281 cm⁻¹; Ga2 (35%), S1 (34%) and S2 (30%) in the A1 line at 392 cm⁻¹; S1 (59%) and S2 (39%) in the A1 line at 344 cm⁻¹. An element's sites are numbered in the structure's order.", "With a least direct gap of only 1.91 eV in r²SCAN, the Raman strengths are rough, and in our test a gap of 1.2 eV gave ZnO the wrong strongest line. They grow fast as a gap narrows, so any error in the gap shows in them, and a laser of 2.33 eV that is near the real gap, or above it, gives other strengths, by resonance."]}, "run_times": {"this_property": ["r²SCAN DFPT Γ-point phonons, permittivity and Born charges with their ground state (14 atoms, 75 k-points, further k-points of its own for the field's response): 77 s on 16 vCPUs (AMD EPYC).", "r²SCAN DFPT Raman tensors and χ⁽²⁾ with their ground state (14 atoms, 50 k-points, 196-point k-mesh for the density and further k-points of its own for the field's response): 3.8 min on 16 vCPUs (AMD EPYC).", "Together these used 81 vCPU-minutes."]}}